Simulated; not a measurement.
{"formula": "NaMn(CO3)(PO4)", "space_group": "P2_1", "property": "band gap", "method": {"name": "HSE06, without phonons or spin–orbit coupling", "program": "dft", "known_error": "In our tests on 44 magnetic insulators of 3d metals, HSE06 missed the measured gap, mostly an edge of absorption, by 0.7 eV on average, and was usually too wide."}, "notes": ["Whether the gap is direct is judged in the zone of the magnetic cell, which is twice as large as the crystal's primitive cell and folds its bands.", "Excitations within a partly filled d shell can absorb light far below this gap.", "The remaining notes are on the crystal's structure and ground state.", "r²SCAN+U can choose the wrong magnetic order, or give one to a crystal that really has none."], "caution": "The crystal's structure or ground state is in some doubt; see the notes after the results.", "structure": {"cell": {"a": 5.067, "b": 6.144, "c": 9.048, "beta": 88.14}, "sites": [["Na", "2a", 0.1951, 0, 0.2806], ["Mn", "2a", 0.2332, 0.1901, 0.8442], ["C", "2a", 0.3478, 0.1905, 0.5899], ["P", "2a", 0.2893, 0.6953, 0.9346], ["O", "2a", 0.105, 0.1966, 0.6472], ["O", "2a", 0.1224, 0.7018, 0.0778], ["O", "2a", 0.2238, 0.4994, 0.8363], ["O", "2a", 0.2299, 0.8881, 0.8336], ["O", "2a", 0.4079, 0.1784, 0.4592], ["O", "2a", 0.4154, 0.1873, 0.0275], ["O", "2a", 0.5153, 0.1969, 0.6991]], "relaxed_in": "r²SCAN+U (U = 1.7 eV on Mn)", "starting_structure": "a calculated one from the Materials Project"}, "values": {"band_gap_eV": 3.54, "gap_type": "indirect, but nearly direct", "least_direct_gap_eV": 3.56, "sizes_of_the_largest_moments_within_atomic_spheres_μB": {"Mn": 2.72}}, "ground_state": {"method": "r²SCAN+U", "program": "dft", "energy_above_hull_meV_per_atom": 13, "band_gap_eV": 2.3, "magnetic_order": "antiferromagnetic"}, "notes_on_the_results": {"notes": ["The remaining notes are on the crystal's structure and ground state.", "The crystal's relaxation moved far from the starting structure.", "Another structure of this formula, one from the Materials Project in space group P-1, lies 6 meV per atom below the crystal.", "In rougher runs, whose k-points may differ, another magnetic order lies only 0.9 meV per Mn above the one that is given, and has a gap in r²SCAN+U that is about 0.3 eV narrower."]}, "run_times": {"this_property": ["HSE06 single point with band energies (44 atoms, 16 k-points, bands at 7 k-points, spin-polarised): 3.0 min on 32 vCPUs (Intel Xeon)."]}}